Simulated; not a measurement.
{"material": "amorphous ZrO₂", "defect": "interstitial C", "method": "These results are calculated by density functional theory, in the hybrid HSE06 unless a key names another functional. The film is modelled by 6 periodic cells, with no surface, which were chosen from 12 for a low energy and a wide gap. First the learned potential PET-MAD-S 1.6 quenched them from the melt at about 70 K/ps, with springs to keep hot anions from pairing. r²SCAN then aged each by keeping whichever of over 100 local disturbances lowered it, and r²SCAN+rVV10 relaxed it to zero stress. Plain r²SCAN then relaxed its atoms once more. Each site is a random hollow of a cell. The film only relaxes about the defect, and isn't melted or annealed with it, so an impurity that was there during growth may be bonded otherwise. The search can move the defect by a bond or more, and to another place at each charge. Our plane-wave PAW DFT code relaxed each charge at fixed volume and spin, first in r²SCAN (500 eV) from distorted starts and from the neighbouring charges' structures, and then in HSE06 (450 eV) from the best of those, at Γ. Spin–orbit coupling and zero-point motion are left out. Charged cells have Kumagai and Oba's correction, and vertical levels that of Gake et al., both in our own code, with the film's dielectric constants from perturbation theory in r²SCAN, at Γ in one to three of its cells.", "known_error": "In our tests, mostly on vacancies, H and main-group guests in oxides and nitrides, a site's thermodynamic level in HSE06 moved by 0.05 eV in VASP at the same structures (root mean square), by 0.2 in a cell four times as large, and by 0.2 with 60% more starts, which moved a mean of six sites by 0.1. Most hardly moved, and a few by 1 eV or more. Those starts moved HSE06's vertical levels by 0.4 eV, and formation energies in both HSE06 and r²SCAN by 0.2, apart from two sites in Si₃N₄. Where we compared them, HSE06's gaps of such cells lay from about 1.5 eV under measured ones (SiO₂ and AlN) to about 1 over (Nb₂O₅), so whether a level near an edge is in a real film's gap isn't settled.", "check_against_measurements": "In HSE06, eleven vertical levels in amorphous oxides were 0.9 eV from measured absorption, photoemission and detrapping energies (root mean square), which misses our bar of 0.6, though an absorption also has the attraction that these leave out. The error in a change was 1.2 eV, against 2.1 for predicting none. HSE06's thermodynamic levels in two silicate glasses failed against redox potentials in melts: under 80% of pairs were in order, and changes were worse than predicting none. A melt compensates each charge and these cells don't, and the errors follow the defect's charge, by about 1 eV for each unit.", "definitions": "A level is the Fermi level at which two relaxed charges are equal in energy, whatever barrier lies between them. A vertical level keeps the atoms of its first charge, and has no attraction between electron and hole. Each method's edges are its own highest filled and lowest empty levels of the same cell with nothing added. They can be tail states, and they and the film's own traps can lie on the miscoordinated atoms that a fast quench leaves. U is the level at which a charge gains an electron less that at which it loses one. It is given only at sites where every carrier is on or beside the defect, and the spin on the C changes in both steps with no bond between anions made or broken, so its mean needn't be the difference of the mean levels. A carrier counts as spread if under about half of it lies in a sphere of 15 atoms' volume. So small a cell can't hold a shallow, hydrogen-like state. A state with no unpaired electron is spin-restricted. Each method has its own state of each charge, which is the lowest that it found, except that one with a spread carrier has to be 0.7 eV lower to count, and one with a carrier trapped elsewhere 0.5 eV. Charges that weren't tried can be lower, as the film itself can trap further carriers. A bond is any contact within 0.45 Å of the covalent radii's sum that no third atom bridges at over 80°. Formation energies have the Fermi level at the method's own valence edge, and exchange atoms with graphite. They leave out what the glass itself gained, where undoing the defect shows a gain. If the C held all the change, its formal valence would be the charge. An atom's spin or share is that in its Voronoi cell.", "charges_tried": ["+4", "+3", "+2", "+1", "0", "−1", "−2", "−3", "−4"], "site": "2 of 6", "place_angstrom": [7.03, 2.51, 7.07], "the_host_cells_atoms_by_number_of_bonds_in_r2scan": {"O": {"2": 3, "3": 43, "4": 26}, "Zr": {"5": 1, "6": 15, "7": 16, "8": 4}}, "structure_before_relaxing_made_from_the_r2scan_host": {"lattice_angstrom": [[10.861, 0.151, -0.11], [0.15, 10.76, 0.045], [-0.113, 0.045, 11.464]], "positions_angstrom": {"O1": [0.73, 4.31, 7.29], "O2": [6.19, 6.11, 2.67], "O3": [8.78, 1.59, 7.95], "O4": [4.35, 8.71, 2.46], "O5": [4.2, 3.57, 3.59], "O6": [9.13, 3.8, 9.23], "O7": [7.6, 9.47, 9.8], "O8": [1.07, 7.69, 3.89], "O9": [5.86, 8.81, 6.15], "O10": [7.68, 1.45, 10.52], "O11": [7.83, 4.8, 4.19], "O12": [6.76, 4.52, 10.33], "O13": [4.13, 9.44, 11.27], "O14": [4.54, 1.29, 11.32], "O15": [1.92, 7.58, 10.97], "O16": [0.41, 2.26, 9.18], "O17": [2.06, 2.89, 0.31], "O18": [6.11, 3.83, 1.19], "O19": [1.89, 5.22, 5.14], "O20": [6.24, 3.5, 5.52], "O21": [0.19, 0.56, 0.43], "O22": [4.6, 7.07, 7.99], "O23": [7.41, 7.14, 4.8], "O24": [0.77, 10.2, 3.79], "O25": [3.66, 10.44, 4.67], "O26": [0.07, 10.2, 6.84], "O27": [3.08, 10.4, 7.68], "O28": [3.69, 4.33, 6.91], "O29": [3.76, 1.9, 5.94], "O30": [10.2, -0.07, 9.42], "O31": [2.92, 2.02, 8.66], "O32": [1.68, 2.32, 4.25], "O33": [6.6, 6.89, 9.81], "O34": [0.8, 1.76, 6.66], "O35": [5.22, 6.02, 5.3], "O36": [10.17, 5.62, 4.28], "O37": [10.24, 1.79, 2.98], "O38": [8.07, 9.63, 7.39], "O39": [2.84, 6.3, 2.16], "O40": [9.06, 10.29, 1.9], "O41": [8.75, 6.04, 10.92], "O42": [6.71, 9.46, 3.83], "O43": [2.85, 5.44, 9.22], "O44": [2.15, 10.86, 10.16], "O45": [7.63, 2.49, 3.04], "O46": [9.8, 7.99, 6.16], "O47": [0.65, 5.04, 10.47], "O48": [8.58, 4.92, 1.79], "O49": [0.96, 8.74, 9.03], "O50": [7.55, 6.92, 7.42], "O51": [1.6, 6.89, 7.17], "O52": [6.26, 4.65, 7.89], "O53": [5.37, 1.07, 2.92], "O54": [9.03, 4.99, 6.86], "O55": [10.57, 6.73, 1.85], "O56": [10.1, 6.87, 8.51], "O57": [10.09, 3.06, 0.39], "O58": [6.09, 0.96, 6.67], "O59": [9.24, 8.35, 3.64], "O60": [0.41, 4.04, 2.4], "O61": [6.71, 10.44, 1.16], "O62": [7.72, 7.58, 1.28], "O63": [10.16, 8.82, 0.2], "O64": [8.83, 10.87, 4.72], "O65": [4.8, 6.33, 11.43], "O66": [9.67, 2.81, 5.3], "O67": [4.3, 3.73, 10.22], "O68": [3.55, 7.81, 4.91], "O69": [1.77, 8.99, 1.58], "O70": [2.76, 0.76, 2.15], "O71": [5.67, 1.89, 8.96], "O72": [5.43, 10.08, 8.53], "Zr73": [6.92, 5.76, 0.53], "Zr74": [5.48, 7.71, 4.08], "Zr75": [2.1, 3.29, 6.04], "Zr76": [3.45, 6.35, 6.39], "Zr77": [9.7, 1.86, 10.3], "Zr78": [2.2, 3.52, 9.95], "Zr79": [5.98, 2.73, 10.94], "Zr80": [10.01, 8.99, 7.95], "Zr81": [4.66, 10.47, 6.44], "Zr82": [8.51, 6.56, 3.11], "Zr83": [-0.11, 6.03, 6.3], "Zr84": [7.44, 0.43, 2.96], "Zr85": [0.94, 1.93, 1.68], "Zr86": [8.24, 5.58, 8.99], "Zr87": [4.92, 5.52, 9.45], "Zr88": [8.14, 9.26, 0.3], "Zr89": [8.09, 9.03, 5.37], "Zr90": [9.41, 3.56, 3.41], "Zr91": [4.7, 10.61, 1.38], "Zr92": [6.38, 8.25, 8.31], "Zr93": [7.22, 0.53, 8.55], "Zr94": [1.25, 6.65, 9.27], "Zr95": [5.25, 2.88, 7.09], "Zr96": [7.05, 5.39, 6.02], "Zr97": [2.51, 9.1, 3.61], "Zr98": [10.63, 8.91, 2.32], "Zr99": [10.33, 5.08, 0.46], "Zr100": [10.6, 0.93, 4.9], "Zr101": [3.9, 0.38, 9.58], "Zr102": [9.94, 3.18, 7.4], "Zr103": [0.9, 9.53, 11.03], "Zr104": [3.56, 7.54, 0.77], "Zr105": [1.12, 0.43, 8.23], "Zr106": [6.09, 3.96, 3.24], "Zr107": [1.28, 5.77, 3.23], "Zr108": [3.61, 1.68, 3.81], "C109": [7.03, 2.51, 7.07]}}, "gap_in_hse06_ev": 5.35, "gap_in_r2scan_ev": 4.2, "levels": [{"charges": "+4/+3", "above_valence_edge_in_hse06_ev": 4.17, "below_conduction_edge_in_hse06_ev": 1.18, "above_valence_edge_in_r2scan_ev": 3.26}, {"charges": "+3/+2", "above_valence_edge_in_hse06_ev": 2.86, "below_conduction_edge_in_hse06_ev": 2.49, "above_valence_edge_in_r2scan_ev": 1.99}, {"charges": "+2/+1", "above_valence_edge_in_hse06_ev": 3.6, "below_conduction_edge_in_hse06_ev": 1.75, "above_valence_edge_in_r2scan_ev": 2.77}, {"charges": "+1/0", "above_valence_edge_in_hse06_ev": 3.76, "below_conduction_edge_in_hse06_ev": 1.59, "above_valence_edge_in_r2scan_ev": 2.96}, {"charges": "0/−1", "above_valence_edge_in_hse06_ev": 4.17, "below_conduction_edge_in_hse06_ev": 1.18, "above_valence_edge_in_r2scan_ev": 3.19}, {"charges": "−1/−2", "above_valence_edge_in_hse06_ev": 3.78, "below_conduction_edge_in_hse06_ev": 1.57, "above_valence_edge_in_r2scan_ev": 3.04}, {"charges": "−2/−3", "above_valence_edge_in_hse06_ev": 5.09, "below_conduction_edge_in_hse06_ev": 0.26, "above_valence_edge_in_r2scan_ev": 4.09}, {"charges": "−3/−4", "above_valence_edge_in_hse06_ev": 3.87, "below_conduction_edge_in_hse06_ev": 1.48, "above_valence_edge_in_r2scan_ev": 3.11}, {"charges": "+4/+2", "above_valence_edge_in_hse06_ev": 3.51, "below_conduction_edge_in_hse06_ev": 1.83, "above_valence_edge_in_r2scan_ev": 2.63}, {"charges": "0/−2", "above_valence_edge_in_hse06_ev": 3.98, "below_conduction_edge_in_hse06_ev": 1.37, "above_valence_edge_in_r2scan_ev": 3.11}, {"charges": "−2/−4", "above_valence_edge_in_hse06_ev": 4.48, "below_conduction_edge_in_hse06_ev": 0.87, "above_valence_edge_in_r2scan_ev": 3.6}], "vertical_levels": [{"from_charge": "+3", "to_charge": "+4", "above_valence_edge_in_hse06_ev": 2.19, "below_conduction_edge_in_hse06_ev": 3.16}, {"from_charge": "+3", "to_charge": "+2", "above_valence_edge_in_hse06_ev": 4.72, "below_conduction_edge_in_hse06_ev": 0.63}, {"from_charge": "+2", "to_charge": "+3", "above_valence_edge_in_hse06_ev": 0.41, "below_conduction_edge_in_hse06_ev": 4.94}, {"from_charge": "+1", "to_charge": "+2", "above_valence_edge_in_hse06_ev": 2.37, "below_conduction_edge_in_hse06_ev": 2.98}, {"from_charge": "+1", "to_charge": "0", "above_valence_edge_in_hse06_ev": 4.53, "below_conduction_edge_in_hse06_ev": 0.82}, {"from_charge": "0", "to_charge": "+1", "above_valence_edge_in_hse06_ev": 2.9, "below_conduction_edge_in_hse06_ev": 2.44}, {"from_charge": "−1", "to_charge": "0", "above_valence_edge_in_hse06_ev": 2.52, "below_conduction_edge_in_hse06_ev": 2.83}, {"from_charge": "−1", "to_charge": "−2", "above_valence_edge_in_hse06_ev": 4.97, "below_conduction_edge_in_hse06_ev": 0.38}, {"from_charge": "−2", "to_charge": "−1", "above_valence_edge_in_hse06_ev": 2.44, "below_conduction_edge_in_hse06_ev": 2.91}, {"from_charge": "−3", "to_charge": "−2", "above_valence_edge_in_hse06_ev": 2.35, "below_conduction_edge_in_hse06_ev": 3.0}, {"from_charge": "−3", "to_charge": "−4", "above_valence_edge_in_hse06_ev": 4.93, "below_conduction_edge_in_hse06_ev": 0.42}, {"from_charge": "−4", "to_charge": "−3", "above_valence_edge_in_hse06_ev": 2.9, "below_conduction_edge_in_hse06_ev": 2.45}], "u_by_charge_in_hse06_ev": {"+3": -1.31, "+2": 0.74, "+1": 0.16, "0": 0.4, "−1": -0.38, "−2": 1.3, "−3": -1.21}, "states_in_hse06": [{"charge": "+4", "unpaired_electrons": 0, "lowest_of_the_charges_tried_at_fermi_levels": "below 3.51 eV", "formation_energy_in_r2scan_ev": -7.03, "correction_included_in_hse06_ev": 1.37, "bonds_of_the_added_C": "O at 1.27, O at 1.28, O at 1.28 Å", "unpaired_electrons_tried_in_either_method": [0], "starts": {"HSE06": 1, "r²SCAN": 8}, "largest_force_ev_per_angstrom": 0.036, "relaxed_positions_of_atoms_that_moved_over_0.15_angstrom": {"O3": [8.09, 1.73, 7.07], "O5": [4.57, 3.52, 3.81], "O6": [9.0, 3.56, 9.1], "O11": [7.71, 4.65, 4.27], "O13": [3.92, 9.52, 11.25], "O18": [6.1, 3.83, 1.01], "O20": [6.54, 3.0, 6.1], "O28": [3.45, 4.44, 7.0], "O29": [3.83, 1.96, 6.06], "O30": [9.58, 0.32, 8.96], "O32": [1.93, 2.6, 4.11], "O37": [10.4, 1.82, 3.0], "O43": [2.8, 5.5, 9.4], "O44": [2.06, 10.92, 10.04], "O49": [0.72, 8.87, 9.23], "O52": [6.0, 4.73, 7.85], "O58": [6.33, 0.8, 6.13], "O63": [10.27, 8.94, 0.22], "O67": [4.39, 3.66, 9.78], "O71": [5.91, 1.8, 8.82], "Zr77": [9.8, 1.93, 10.41], "Zr79": [6.05, 2.73, 10.78], "Zr87": [4.88, 5.67, 9.47], "Zr93": [7.46, 0.39, 8.78], "Zr95": [4.74, 3.01, 7.66], "Zr101": [3.87, 0.2, 9.64], "Zr103": [1.1, 9.54, 11.2], "Zr106": [6.24, 3.93, 2.99], "Zr108": [3.74, 1.73, 3.87], "C109": [7.01, 1.86, 6.39]}}, {"charge": "+3", "unpaired_electrons": 1, "carriers": "on or beside the defect", "formation_energy_in_r2scan_ev": -3.77, "correction_included_in_hse06_ev": 0.78, "bonds_of_the_added_C": "O at 1.32, O at 1.33, O at 1.34, Zr at 2.46 Å", "atoms_with_most_spin": [{"atom": "C109", "spin": 0.34}, {"atom": "Zr95", "spin": 0.21, "from_the_added_atom_angstrom": 2.5, "bonds": "O at 2.07, O at 2.10, O at 2.13, O at 2.15, O at 2.30, O at 2.31, O at 2.35, C at 2.46 Å"}, {"atom": "O58", "spin": 0.11, "from_the_added_atom_angstrom": 1.3, "bonds": "C at 1.33, Zr at 2.11 Å"}], "unpaired_electrons_tried_in_either_method": [1], "starts": {"HSE06": 2, "r²SCAN": 17}, "largest_force_ev_per_angstrom": 0.038, "relaxed_positions_of_atoms_that_moved_over_0.15_angstrom": {"O3": [7.85, 1.88, 7.19], "O5": [4.42, 3.57, 3.67], "O6": [8.98, 3.58, 9.11], "O17": [2.09, 2.97, 0.18], "O19": [1.81, 5.32, 5.26], "O20": [6.43, 3.11, 5.86], "O21": [0.25, 0.65, 0.31], "O26": [0.23, 10.19, 6.82], "O27": [3.23, 10.52, 7.75], "O28": [3.63, 4.5, 6.91], "O29": [3.93, 1.91, 6.03], "O30": [9.48, 0.35, 8.94], "O31": [2.72, 2.41, 8.2], "O32": [1.85, 2.51, 4.36], "O37": [10.42, 1.84, 2.97], "O43": [2.79, 5.53, 9.33], "O44": [2.22, 11.0, 10.08], "O49": [0.75, 8.98, 9.23], "O58": [6.35, 0.82, 5.87], "O63": [10.28, 8.96, 0.21], "O67": [4.34, 3.64, 9.76], "O71": [5.61, 1.6, 8.99], "O72": [5.59, 10.08, 8.37], "Zr75": [2.09, 3.31, 6.2], "Zr78": [2.06, 3.61, 9.82], "Zr85": [1.03, 2.04, 1.6], "Zr93": [7.38, 0.4, 8.75], "Zr94": [1.18, 6.78, 9.34], "Zr95": [4.86, 3.0, 7.61], "Zr101": [4.03, 0.07, 9.71], "Zr103": [1.08, 9.6, 11.19], "Zr105": [1.26, 0.52, 8.14], "Zr106": [6.2, 3.92, 3.04], "C109": [6.75, 1.96, 6.42]}}, {"charge": "+2", "unpaired_electrons": 0, "carriers": "on or beside the defect", "lowest_of_the_charges_tried_at_fermi_levels": "above 3.51 eV and below 3.60 eV", "formation_energy_in_r2scan_ev": -1.78, "correction_included_in_hse06_ev": 0.42, "bonds_of_the_added_C": "O at 1.28, O at 1.31, Zr at 2.89 Å", "unpaired_electrons_tried_in_either_method": [0, 2], "starts": {"HSE06": 1, "r²SCAN": 21}, "largest_force_ev_per_angstrom": 0.022, "relaxed_positions_of_atoms_that_moved_over_0.15_angstrom": {"O5": [4.61, 3.65, 3.79], "O8": [1.2, 7.76, 3.83], "O9": [6.03, 8.63, 6.22], "O11": [7.7, 4.62, 4.26], "O12": [6.75, 4.56, 10.19], "O17": [2.21, 2.93, 0.29], "O18": [6.1, 3.87, 0.95], "O19": [1.86, 5.41, 5.16], "O20": [6.4, 2.77, 6.04], "O25": [3.71, 10.65, 4.67], "O28": [3.44, 4.49, 7.05], "O29": [3.68, 2.16, 5.99], "O32": [1.99, 2.73, 4.01], "O37": [10.47, 1.85, 3.09], "O43": [2.85, 5.49, 9.45], "O45": [7.81, 2.41, 2.87], "O52": [5.99, 4.64, 7.75], "O53": [5.38, 1.31, 2.61], "O58": [6.04, 0.67, 6.34], "O61": [6.63, 10.32, 1.27], "O67": [4.41, 3.65, 9.77], "O68": [3.66, 8.18, 5.15], "O71": [5.72, 1.69, 8.88], "O72": [5.46, 10.02, 8.39], "Zr75": [2.04, 3.4, 5.91], "Zr79": [6.04, 2.72, 10.77], "Zr81": [4.53, 9.97, 6.35], "Zr84": [7.29, 0.42, 3.03], "Zr95": [4.74, 2.95, 7.56], "Zr97": [2.53, 9.3, 3.59], "Zr100": [10.45, 0.85, 4.96], "Zr101": [3.94, 0.2, 9.57], "Zr106": [6.29, 3.86, 2.93], "Zr108": [3.8, 1.83, 3.87], "C109": [6.31, 1.62, 5.47]}}, {"charge": "+1", "unpaired_electrons": 1, "carriers": "on or beside the defect", "lowest_of_the_charges_tried_at_fermi_levels": "above 3.60 eV and below 3.76 eV", "formation_energy_in_r2scan_ev": 0.99, "correction_included_in_hse06_ev": 0.15, "bonds_of_the_added_C": "O at 1.32, O at 1.34, Zr at 2.62 Å", "atoms_with_most_spin": [{"atom": "C109", "spin": 0.39}, {"atom": "Zr81", "spin": 0.13, "from_the_added_atom_angstrom": 2.4, "bonds": "O at 2.04, O at 2.04, O at 2.08, O at 2.18, O at 2.21, O at 2.44 Å"}, {"atom": "Zr95", "spin": 0.12, "from_the_added_atom_angstrom": 2.6, "bonds": "O at 2.08, O at 2.08, O at 2.12, O at 2.14, O at 2.18, O at 2.24, O at 2.35 Å"}], "unpaired_electrons_tried_in_either_method": [1], "starts": {"HSE06": 1, "r²SCAN": 37}, "largest_force_ev_per_angstrom": 0.025, "relaxed_positions_of_atoms_that_moved_over_0.15_angstrom": {"O3": [8.92, 1.52, 7.97], "O5": [4.67, 3.53, 3.92], "O11": [7.7, 4.58, 4.3], "O18": [6.06, 3.87, 1.0], "O20": [6.52, 2.68, 6.4], "O28": [3.49, 4.45, 6.95], "O29": [3.7, 2.01, 6.04], "O32": [2.05, 2.66, 4.02], "O37": [10.47, 1.83, 3.09], "O42": [6.7, 9.29, 3.76], "O43": [2.85, 5.48, 9.39], "O45": [7.78, 2.37, 2.94], "O52": [6.04, 4.71, 7.82], "O53": [5.4, 1.24, 2.6], "O58": [5.97, 0.92, 5.1], "O67": [4.42, 3.68, 9.81], "O71": [5.72, 1.71, 8.98], "O72": [5.52, 10.1, 8.41], "Zr75": [2.08, 3.35, 5.9], "Zr84": [7.31, 0.33, 2.98], "Zr95": [4.78, 2.95, 7.61], "Zr100": [10.47, 0.81, 4.95], "Zr106": [6.28, 3.84, 2.98], "Zr108": [3.85, 1.7, 3.91], "C109": [6.33, 1.38, 6.3]}}, {"charge": "0", "unpaired_electrons": 0, "carriers": "on or beside the defect", "lowest_of_the_charges_tried_at_fermi_levels": "above 3.76 eV and below 3.98 eV", "formation_energy_in_r2scan_ev": 3.95, "bonds_of_the_added_C": "O at 1.37, O at 1.39, Zr at 2.29, Zr at 2.49 Å", "unpaired_electrons_tried_in_either_method": [0, 2], "starts": {"HSE06": 1, "r²SCAN": 32}, "largest_force_ev_per_angstrom": 0.024, "relaxed_positions_of_atoms_that_moved_over_0.15_angstrom": {"O3": [8.97, 1.51, 8.0], "O5": [4.66, 3.54, 3.92], "O11": [7.69, 4.58, 4.31], "O18": [6.05, 3.88, 1.02], "O19": [1.83, 5.36, 5.12], "O20": [6.57, 2.7, 6.49], "O28": [3.5, 4.44, 6.92], "O29": [3.65, 2.0, 6.01], "O32": [2.04, 2.65, 4.0], "O37": [10.46, 1.84, 3.1], "O42": [6.7, 9.29, 3.77], "O45": [7.77, 2.38, 2.94], "O52": [6.07, 4.73, 7.85], "O53": [5.4, 1.24, 2.61], "O58": [5.95, 0.96, 5.12], "O67": [4.41, 3.68, 9.86], "O71": [5.71, 1.7, 9.03], "O72": [5.52, 10.09, 8.41], "Zr75": [2.07, 3.35, 5.89], "Zr81": [4.77, 10.59, 6.43], "Zr84": [7.3, 0.34, 3.01], "Zr85": [1.07, 1.99, 1.74], "Zr95": [4.81, 2.89, 7.57], "Zr100": [10.47, 0.82, 4.96], "Zr106": [6.27, 3.85, 2.99], "Zr108": [3.85, 1.69, 3.92], "C109": [6.32, 1.36, 6.4]}}, {"charge": "−1", "unpaired_electrons": 1, "carriers": "on or beside the defect", "formation_energy_in_r2scan_ev": 7.13, "correction_included_in_hse06_ev": -0.01, "bonds_of_the_added_C": "O at 1.31, Zr at 2.22, Zr at 2.26, Zr at 2.33 Å", "atoms_with_most_spin": [{"atom": "C109", "spin": 0.51}, {"atom": "O58", "spin": 0.21, "from_the_added_atom_angstrom": 1.3, "bonds": "C at 1.31, Zr at 2.21, Zr at 2.52 Å"}], "unpaired_electrons_tried_in_either_method": [1, 3], "starts": {"HSE06": 1, "r²SCAN": 31}, "largest_force_ev_per_angstrom": 0.013, "relaxed_positions_of_atoms_that_moved_over_0.15_angstrom": {"O3": [8.92, 1.56, 8.05], "O32": [1.79, 2.46, 4.17], "O42": [6.72, 9.3, 3.77], "O53": [5.34, 1.08, 2.76], "O58": [6.17, 0.72, 5.25], "Zr84": [7.32, 0.37, 3.04], "C109": [6.28, 1.07, 6.51]}}, {"charge": "−2", "unpaired_electrons": 0, "carriers": "on or beside the defect", "lowest_of_the_charges_tried_at_fermi_levels": "above 3.98 eV and below 4.48 eV", "formation_energy_in_r2scan_ev": 10.17, "correction_included_in_hse06_ev": 0.1, "bonds_of_the_added_C": "O at 1.36, Zr at 2.00, Zr at 2.19, Zr at 2.38 Å", "unpaired_electrons_tried_in_either_method": [0, 2], "starts": {"HSE06": 1, "r²SCAN": 32}, "largest_force_ev_per_angstrom": 0.027, "relaxed_positions_of_atoms_that_moved_over_0.15_angstrom": {"O3": [8.92, 1.59, 8.02], "O5": [4.37, 3.53, 3.53], "O7": [8.08, 9.08, 9.67], "O10": [7.71, 1.55, 10.66], "O14": [4.59, 1.25, 11.19], "O20": [6.15, 3.64, 5.54], "O26": [-0.09, 10.23, 6.94], "O32": [1.93, 2.5, 4.07], "O37": [10.38, 1.8, 3.05], "O42": [6.72, 9.33, 3.75], "O53": [5.39, 1.13, 2.54], "O58": [5.83, 0.96, 4.96], "O61": [6.66, 10.22, 1.08], "O71": [5.74, 2.01, 8.88], "Zr80": [9.8, 8.97, 8.21], "Zr84": [7.31, 0.34, 2.94], "Zr93": [7.12, 0.72, 8.01], "Zr95": [5.13, 3.01, 7.13], "Zr100": [10.48, 0.82, 4.97], "Zr108": [3.83, 1.65, 3.84], "C109": [6.25, 1.1, 6.25]}}, {"charge": "−3", "unpaired_electrons": 1, "carriers": "on or beside the defect", "formation_energy_in_r2scan_ev": 14.25, "correction_included_in_hse06_ev": 0.38, "bonds_of_the_added_C": "Zr at 2.22, Zr at 2.27, Zr at 2.34, Zr at 2.38 Å", "atoms_with_most_spin": [{"atom": "C109", "spin": 0.7}], "unpaired_electrons_tried_in_either_method": [1], "starts": {"HSE06": 1, "r²SCAN": 29}, "largest_force_ev_per_angstrom": 0.016, "relaxed_positions_of_atoms_that_moved_over_0.15_angstrom": {"O1": [0.53, 4.29, 7.15], "O3": [9.2, 1.44, 8.09], "O5": [4.19, 3.46, 3.11], "O7": [8.19, 9.08, 9.67], "O10": [7.65, 1.64, 10.23], "O12": [6.69, 4.68, 10.1], "O13": [4.13, 9.36, 11.4], "O18": [6.28, 3.86, 1.04], "O19": [1.66, 5.18, 5.02], "O20": [5.77, 3.58, 5.22], "O22": [4.54, 7.39, 8.22], "O28": [3.31, 4.28, 6.71], "O29": [3.53, 1.96, 5.8], "O30": [10.34, -0.06, 9.57], "O32": [1.66, 2.28, 4.0], "O33": [6.53, 7.13, 10.05], "O38": [8.01, 9.82, 7.33], "O39": [2.87, 6.36, 2.31], "O43": [2.86, 5.5, 9.07], "O46": [9.72, 8.01, 6.36], "O50": [7.3, 6.76, 7.59], "O52": [5.35, 4.96, 7.7], "O53": [5.4, 0.9, 2.93], "O54": [9.06, 5.25, 6.82], "O56": [10.07, 6.99, 8.73], "O58": [5.81, 0.97, 6.46], "O65": [4.78, 6.32, 11.61], "O67": [4.23, 3.87, 10.33], "O68": [3.56, 7.88, 5.13], "O71": [5.47, 2.01, 8.87], "O72": [5.56, 10.19, 8.62], "Zr74": [5.48, 7.7, 4.24], "Zr75": [1.84, 3.29, 5.85], "Zr76": [3.62, 6.29, 6.71], "Zr79": [5.96, 2.84, 10.78], "Zr80": [9.85, 9.09, 8.19], "Zr81": [4.58, 10.35, 6.4], "Zr86": [8.41, 5.71, 9.01], "Zr87": [4.89, 5.72, 9.54], "Zr88": [8.24, 9.13, 0.25], "Zr92": [6.48, 8.38, 8.43], "Zr93": [7.22, 1.12, 8.07], "Zr95": [4.97, 2.97, 6.98], "Zr96": [6.98, 5.14, 6.14], "Zr97": [2.53, 8.99, 3.7], "Zr101": [3.95, 0.53, 9.48], "Zr102": [9.67, 3.24, 7.29], "C109": [7.33, 3.16, 7.19]}}, {"charge": "−4", "unpaired_electrons": 0, "carriers": "on or beside the defect", "lowest_of_the_charges_tried_at_fermi_levels": "above 4.48 eV", "formation_energy_in_r2scan_ev": 17.36, "correction_included_in_hse06_ev": 0.73, "bonds_of_the_added_C": "Zr at 2.18, Zr at 2.18, Zr at 2.21, Zr at 2.37 Å", "unpaired_electrons_tried_in_either_method": [0], "starts": {"HSE06": 1, "r²SCAN": 14}, "largest_force_ev_per_angstrom": 0.02, "relaxed_positions_of_atoms_that_moved_over_0.15_angstrom": {"O1": [0.43, 4.28, 7.08], "O3": [9.19, 1.49, 8.02], "O5": [4.26, 3.39, 2.62], "O6": [9.3, 3.93, 9.22], "O7": [8.21, 9.06, 9.68], "O10": [7.64, 1.7, 10.15], "O11": [7.72, 4.62, 4.28], "O12": [6.68, 4.75, 10.02], "O13": [4.13, 9.38, 11.45], "O14": [4.7, 1.31, 11.26], "O16": [0.55, 2.28, 9.31], "O18": [6.4, 3.88, 0.94], "O19": [1.71, 5.28, 5.07], "O20": [5.38, 3.16, 4.86], "O21": [0.35, 0.6, 0.53], "O22": [4.53, 7.39, 8.17], "O26": [-0.03, 10.2, 6.97], "O28": [3.24, 4.24, 6.74], "O29": [3.41, 1.9, 5.9], "O30": [10.31, 0.0, 9.59], "O32": [1.89, 2.55, 3.91], "O33": [6.45, 7.24, 10.13], "O34": [0.81, 1.62, 6.54], "O38": [7.99, 9.82, 7.35], "O39": [2.88, 6.34, 2.31], "O42": [6.78, 9.32, 3.82], "O43": [2.85, 5.53, 9.06], "O45": [7.64, 2.37, 2.89], "O46": [9.68, 8.01, 6.39], "O50": [7.25, 6.73, 7.67], "O52": [5.28, 4.96, 7.62], "O53": [5.45, 0.85, 2.95], "O54": [9.01, 5.34, 6.79], "O56": [10.08, 6.99, 8.73], "O57": [9.94, 3.08, 0.37], "O58": [5.73, 0.89, 6.44], "O61": [6.79, 10.35, 1.06], "O65": [4.74, 6.3, 11.59], "O66": [9.78, 2.78, 5.16], "O67": [4.24, 3.89, 10.28], "O68": [3.59, 7.97, 5.18], "O71": [5.44, 2.03, 8.8], "O72": [5.54, 10.17, 8.65], "Zr74": [5.47, 7.67, 4.23], "Zr75": [1.78, 3.27, 5.84], "Zr76": [3.58, 6.25, 6.69], "Zr79": [5.97, 2.88, 10.7], "Zr80": [9.84, 9.09, 8.22], "Zr81": [4.51, 10.26, 6.38], "Zr82": [8.43, 6.48, 3.24], "Zr85": [1.14, 1.95, 1.8], "Zr86": [8.44, 5.67, 9.01], "Zr87": [4.89, 5.77, 9.5], "Zr88": [8.25, 9.13, 0.27], "Zr90": [9.36, 3.47, 3.29], "Zr92": [6.49, 8.42, 8.46], "Zr93": [7.2, 1.19, 7.98], "Zr95": [4.91, 2.93, 6.9], "Zr96": [6.97, 5.18, 6.2], "Zr100": [10.51, 0.8, 4.96], "Zr101": [3.95, 0.54, 9.47], "Zr102": [9.43, 3.29, 7.18], "Zr103": [0.99, 9.64, 11.11], "Zr106": [6.09, 3.92, 3.04], "Zr108": [3.87, 1.88, 3.87], "C109": [7.26, 3.18, 7.03]}}]}